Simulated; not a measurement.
{"what": "Modifying a surface, as before an etch: O replaced by 2 Cl, on bare bixbyite In₂O₃(111)", "coverage": "1 exchange in the cell, which is 0.6 per nm², or 1 for each (1×1) cell of the unreconstructed face", "series": "The coverage changes, through 1, 3, 6, 9 and 12 in the cell.", "method": "Plane-wave PAW DFT in our DFT code, with a smooth cutoff centred on 570 eV, a Γ-centred 2×2 mesh, a dipole correction, and Gaussian smearing of 0.02 eV, extrapolated to zero. Slabs and gases were relaxed in r²SCAN+rVV10. RPBE, rev-vdW-DF2 and HSE06 are single points on the r²SCAN+rVV10 structures and lattice, and of those only rev-vdW-DF2 has dispersion. The cell keeps the untreated lattice, so a modified layer can be strained. Energies have no zero-point, thermal or spin–orbit terms, and none is a barrier. Each slab's energy had a search for lower electronic states, spin-polarised ones included (a lighter one in HSE06). Each gas is the lowest of a few shapes, in each functional's own lowest spin, which needn't be the measured ground state.", "starting_surface": "In₄₈O₇₂, over 177.7 Å². The slab was cut from the bulk crystal, with 3 trilayers, of which the lowest is held. Its back is bare and relaxed.", "search": "Basin hopping with short anneals, on the learned potentials PET-MAD-XS and PET-MAD-S (1.6), which have no spin, tried 5,989 structures, with the added atoms on the surface, in its bonds and beneath it. The lowest structures with other added elements were also tried here, first on a learned potential. The surface's own atoms could move, but none was added or lost beyond the exchange, which fixes only the net composition. A structure didn't count if a molecule had come off, if two like added atoms had bonded, if one lay among the held atoms, or if it stood over 6 Å above the starting top. DFT calculated 11 of them and relaxed 6, with PET-MAD-S choosing the optimiser's steps. The lowest in this cell needn't be the real surface's form, nor one that it can reach.", "known_errors": "This surface's values haven't been checked against measurements. On elemental metals, r²SCAN+rVV10 overbound 14 measured adatoms by a mean 12% of their bonds (0.41 eV), and RPBE erred by 5%. Against nine measured enthalpies of reactions among main-group gases, the bare electronic energies were off by a mean 2% (0.16 eV) in r²SCAN+rVV10, 8% in RPBE, 5% in rev-vdW-DF2 and 2% in HSE06. Against four of tungsten's fluorides, which also lack spin–orbit coupling, r²SCAN+rVV10 overbound by a mean 7% (0.9 eV). Removal energies haven't been checked against measurements, and aren't etch rates. They can jump by several eV between coverages, with how well the hole heals. Of about 1,600 whose remaining atoms another calculation also reached, a fifth were over 10% lower with the rest in its lowest known form. RPBE's removal energies can be far below the others'. In one test each on Si, TiN and HfO₂, relaxing the slabs in RPBE at its own volume raised them by 1, 5 and 19% (up to 0.65 eV), which closed under a fifth of that difference. A second search, twice as hard and from another seed, ended over 0.05 eV a cell above or below the first in 3 of 78 plain overlayers, and in 33 of 76 rebuilt layers. Those 33 differed by a median 3% of the mean reaction energy (0.04 eV), and four by over 10%. On the same structures and one k-point, VASP differed from our DFT code by a mean 0.7% in both 173 reaction energies (0.01 eV) and 100 removal energies (0.03 eV).", "lowest_structure_in_r²SCAN+rVV10": "The added atoms lie on the surface, and break none of its back bonds.", "reaction_energies_eV (negative is downhill)": [{"reaction": "O(surface) + 2 HCl(g) → 2 Cl(surface) + H₂O(g)", "mean_from_the_starting_surface": {"r²SCAN+rVV10": -3.26, "RPBE": -2.22, "rev-vdW-DF2": -2.84, "HSE06": -2.92}, "methods_on_its_sign": "they agree"}, {"reaction": "O(surface) + Cl₂(g) → 2 Cl(surface) + 1/2 O₂(g)", "mean_from_the_starting_surface": {"r²SCAN+rVV10": -2.7, "RPBE": -1.67, "rev-vdW-DF2": -2.13, "HSE06": -2.27}, "methods_on_its_sign": "they agree"}], "the_modified_layer": {"about": "All in r²SCAN+rVV10, as means over each group. For the surface's own atoms, two numbers are the values before and after the modification. Bonds are judged by distance. A back bond joins two of the starting surface's atoms, other than H and terminal groups, and counts as broken once it's 25% longer or another atom has gone into it. ICOHP (more negative for a stronger covalent bond, and not a bond energy) and the bond order ICOBI come from our DFT code's own, still provisional projection, and compare only between bonds of the same elements. Bader's charges are left out where their basins are in doubt. Löwdin's depend on the projection, and show only trends.", "added_atoms": [{"atoms": "1 Cl, bonded to 2 In", "height_over_those_Å": 1.77, "Bader_charge_e": -0.67, "Löwdin_charge_e": -0.31, "Cl–In": {"length_Å": 2.674, "ICOHP_eV": -2.87, "ICOBI": 0.4}}, {"atoms": "1 Cl, bonded to 3 In", "height_over_those_Å": 1.69, "Bader_charge_e": -0.63, "Löwdin_charge_e": -0.2, "Cl–In": {"length_Å": 2.678, "range_Å": [2.65, 2.73], "ICOHP_eV": -2.62, "ICOBI": 0.35}}], "lowest_and_highest_added_atom_over_the_starting_top_Å": [0.71, 0.84], "mean_distance_to_the_nearest_like_added_atom_Å": {"Cl": 3.64}, "the_surface's_atoms": [{"atoms": "3 In, bonded to 1 Cl of the added atoms", "rise_Å": -0.05, "Bader_charge_e": [1.93, 1.92], "change_of_Löwdin_charge_e": -0.06, "back_bonds_an_atom": {"before": 5.7, "kept": 5.0, "lost_in_the_exchange": 0.7}, "kept_back_bonds": {"to": "O", "length_Å": [2.204, 2.18], "ICOHP_eV": [-3.39, -3.54], "ICOBI": [0.416, 0.428]}}, {"atoms": "1 In, bonded to 2 Cl of the added atoms", "rise_Å": 0.11, "Bader_charge_e": [1.89, 1.9], "change_of_Löwdin_charge_e": -0.11, "back_bonds_an_atom": {"before": 5.0, "kept": 4.0, "lost_in_the_exchange": 1.0}, "kept_back_bonds": {"to": "O", "length_Å": [2.153, 2.145], "ICOHP_eV": [-3.72, -3.79], "ICOBI": [0.46, 0.456]}}], "broken_back_bonds_in_the_cell": 0}, "levels_eV": {"about": "The edges are the highest filled and lowest empty levels on the mesh, from the vacuum over the top face. The whole slab's are often states of its untreated back. They are a thin slab's, which may be surface states, and aren't the bulk's ionisation energy or electron affinity.", "edges": {"r²SCAN+rVV10": {"before": {"whole_slab": [-6.5, -5.09]}, "after": {"whole_slab": [-6.74, -5.29]}}, "HSE06": {"before": {"whole_slab": [-7.18, -4.8]}, "after": {"whole_slab": [-7.45, -5.02]}}}, "rise_of_the_vacuum_level_over_the_held_atoms'_potential": {"r²SCAN+rVV10": 0.23, "RPBE": 0.24, "rev-vdW-DF2": 0.21, "HSE06": 0.26}}, "other_structures": {"others_that_r²SCAN+rVV10_relaxed_to_within_0.01_to_0.2_eV_a_cell": 3, "some_with_other_sites_or_bonds (which needn't be the next lowest)": [{"r²SCAN+rVV10_energy_above_this_one_eV_a_cell": 0.18, "added_atoms": "2 Cl bonded to 3 In. Broken bonds of the surface's own: 0."}, {"r²SCAN+rVV10_energy_above_this_one_eV_a_cell": 0.8, "added_atoms": "2 Cl bonded to 3 In. Broken bonds of the surface's own: 4. New ones: 3."}]}, "structure": {"about": "Relaxed in r²SCAN+rVV10, in Cartesian Å, and without its 58 deepest atoms.", "cell": [[14.324, 0.0, 0.0], [-7.162, 12.405, 0.0], [0.0, 0.0, 27.0]], "added": ["Cl 1.81 11.72 10.79", "Cl 5.43 11.38 10.65"], "others": ["O 0.08 2.01 9.93", "O -5.45 11.37 9.89", "O 10.87 2.29 9.60", "O 3.67 1.84 9.57", "O 6.93 8.30 9.55", "O 8.98 4.99 9.48", "O 5.53 5.29 9.46", "O 6.99 2.15 9.46", "O -1.94 4.98 9.44", "O 3.81 8.21 9.44", "O -1.84 11.58 9.41", "In 10.85 0.22 9.10", "In 5.20 3.19 9.08", "In 7.36 6.30 9.08", "In 8.94 2.90 9.05", "In 0.09 0.06 9.05", "In 1.82 2.76 8.98", "In 8.63 9.49 8.97", "In 7.19 0.03 8.95", "In -1.55 2.95 8.89", "In 3.68 6.23 8.84", "In 10.73 6.08 8.84", "In -3.78 12.26 8.83", "In 5.36 9.45 8.73", "In 2.09 9.14 8.67", "In -0.33 6.05 8.62", "In -1.77 9.67 8.59", "O 1.54 6.98 8.59", "O -1.91 7.58 8.57", "O 0.34 10.22 8.43", "O 3.24 4.22 8.34", "O 9.21 7.50 8.33", "O 9.05 0.78 8.16", "O 3.62 10.69 8.15", "O 0.34 4.04 8.10", "O -3.85 10.09 8.08", "O 12.65 0.85 8.00", "O 7.05 10.57 7.91", "O 1.66 0.95 7.84", "O 7.10 6.08 6.98", "O 5.51 3.13 6.98", "O 8.86 3.28 6.96", "O 6.82 0.06 6.73", "O 3.81 6.45 6.71", "O 10.86 5.88 6.71", "O 12.38 3.36 6.63", "O -3.26 12.37 6.56", "O 5.18 9.02 6.55", "O 1.94 9.01 6.50", "O -0.31 6.28 6.48", "O -1.59 9.52 6.45", "In 3.79 4.28 6.19", "In 8.97 6.98 6.18", "In 0.30 10.46 6.13", "In 8.69 1.16 6.13", "In 1.74 6.92 6.12", "In -2.05 7.44 6.11", "In -0.01 4.12 5.98", "In 3.57 10.36 5.98", "In 7.16 4.15 5.96", "In -3.58 10.33 5.96"]}, "beyond_DFT": {"method": "The RPA is exact exchange and the random-phase approximation's correlation on PBEsol's orbitals, in our DFT code, as single points without spin on the r²SCAN+rVV10 structures, and rSE adds renormalised single excitations. The slabs have one shifted k-point, or 2×2 where that needed a large correction, and 10 Å or more of vacuum, and the response a cutoff of 200 eV, with our DFT code's own corrections for the mesh and that cutoff. A 2×2 mesh moved three such energies by at most 2%, and six with large corrections by 1 to 22% (about 0.02 eV at most). 400 eV moved three on Si(100) by about 1%. These values haven't been checked against measurements.", "k_mesh": "1×1", "reaction": "O(surface) + 2 HCl(g) → 2 Cl(surface) + H₂O(g)", "mean_from_the_starting_surface_eV": {"RPA": -2.91, "RPA+rSE": -2.83}}, "run_times": ["r²SCAN+rVV10 relaxation of the starting surface in our DFT code, with other functionals' single points (120 atoms): 1,735 s on 16 vCPUs (Intel Xeon).", "r²SCAN+rVV10 relaxations of a gas in our DFT code, with other functionals' single points, 4 runs (2 to 3 atoms): 93 to 800 s each on 8 vCPUs (AMD EPYC).", "relaxations with the treatment undone, on the learned potential PET-MAD-S (1.6): 146 s on 16 vCPUs (AMD EPYC 9755).", "HSE06 single points in our DFT code, from r²SCAN+rVV10's states, 2 runs (120 to 121 atoms): 44 to 53 s each on one H200.", "basin hopping on the learned potentials PET-MAD-XS and PET-MAD-S (1.6), 2 runs (121 atoms): 1,790 to 1,946 s each on 16 vCPUs (AMD EPYC, Intel Xeon).", "r²SCAN+rVV10 relaxations of a coverage's candidates in our DFT code, with other functionals' single points (121 atoms): 2,921 s on 16 vCPUs (Intel Xeon).", "relaxations with a learned potential, and not DFT (121 atoms): 1 s on one shared H100.", "a look for atoms to remove, on the learned potential PET-MAD-S (1.6): 1 s on 16 vCPUs (AMD EPYC).", "the RPA on PBEsol's orbitals, in our DFT code, 2 runs (120 to 121 atoms): 87 to 92 s each on one H200.", "the RPA on PBEsol's orbitals, in our DFT code, 2 runs (2 to 3 atoms): 12 to 14 s each on one H100."]}